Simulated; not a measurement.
{"material": "monolayer α-In₂Se₃ (tetrahedral In down) on Mo(110)", "family": "contacts to monolayer semiconductors", "design": {"channel": "tetra-down-In2Se3", "contact": "Mo", "face": null}, "system": "monolayer α-In₂Se₃ (tetrahedral In down) on Mo(110)", "channel": "α-In₂Se₃ (tetrahedral In down)", "contact": "Mo", "contact_structure": "bcc", "contact_face": "(110)", "method": "One unstrained sheet on a slab of the contact, relaxed in r²SCAN+rVV10 by our DFT code, with 0.1 eV of Gaussian smearing, from a structure that the learned potential PET-MAD had chosen and relaxed. The free sheet's HSE06 band edges, with spin–orbit shifts from r²SCAN in VASP, are placed by the electrostatic potential at the sheet's innermost atoms. The values are the cells' weighted mean.", "check_against_measurements": {"summary": "Against published spectra of 18 monolayers on clean conductors (such as those of Bruix et al.), hole barriers were 0.20 eV off (root mean square, and 0.64 at worst), and the change from one channel to another 0.13 eV off, while three monolayer transistors' electron barriers (Xing et al. and Liu et al.) were 0.16 to 0.63 eV under the calculated ones. The change from one contact to another is much less sure: in those spectra it was 0.23 eV off, no better than predicting no change (0.20), and in devices, mostly of thicker flakes that were calculated as one sheet, it was 0.34 eV off against 0.42, a gain that rests on one laboratory's series, with only 5 of 14 large calculated changes measured at half their size or more. One more measured contact gave no result, as its relaxation didn't settle. A later comparison, with one spectrum each of MoSSe, WSSe, PtTe₂, phosphorene, arsenene and PbI₂ (such as that of Sakano et al.), was worse: their hole barriers were 0.38 eV off (0.73 for phosphorene), and a change of channel 0.41 eV, against 0.73 for predicting none. Beyond those, only the dichalcogenides of Mo and W, PtSe₂, InSe and GaSe were compared. The other properties, the metallic compounds and most of the other contacts weren't.", "properties": {"electron barrier": {"bar": "missed, with an error of 0.23 eV in a change of contact in spectra, against 0.20 for predicting no change, though it met the bar in devices and, over all the spectra, for a change of channel", "least_change_taken_as_resolved": "0.45 eV"}, "hole barrier": {"bar": "missed, with an error of 0.23 eV in a change of contact in spectra, against 0.20 for predicting no change, though it met the bar in devices and, over all the spectra, for a change of channel", "least_change_taken_as_resolved": "0.45 eV"}}, "failed": {"a barrier's change between two contacts, against spectra": "an error in a change of 0.23 eV, against a bar of 0.40 and 0.20 for predicting no change, though it beat that against devices"}}, "limits": "This is an ideal, clean and static contact to an undoped sheet, unlike a metal that is evaporated straight onto one. The free sheet's edges are moved rigidly, which leaves out the contact's screening of the gap and the mixing of their states. Barriers read from transistors can be far lower. Only pure Fe, Co and Ni have spin, and no charge density wave is looked for, though a contact's free top layer can relax into one. The sheet can shift one thin slab's work function by up to about 0.3 eV.", "notes": ["its edges are moved with the potential at its middle, so once carriers enter a band that lies on one side, the barriers can be off by about 0.3 eV"], "caution": "Some of these results are doubtful; see the notes after them.", "definitions": "The electron barrier is the sheet's conduction edge less the Fermi level, and the hole barrier the Fermi level less its valence edge. The spacing is between the two facing planes of atoms. The work of separation parts the two without letting either relax.", "free_sheet": {"structure": "α", "lattice_A": [4.028, 4.028], "ionisation_energy_eV": 5.498, "electron_affinity_eV": 3.96}, "values": {"electron_barrier_eV": 0.662, "hole_barrier_eV": 0.876, "work_function_of_slab_underside_eV": 4.677, "vacuum_level_change_on_adding_sheet_eV": 0.93, "rigid_work_of_separation_J_per_m2": 5.141, "spacing_between_outer_planes_A": 1.944}, "cells": [{"contact_thickness": "4 planes", "contact_strains": [0.0303, -0.0243], "area_A2": 56.2, "weight": 0.5, "values": {"electron_barrier_eV": 0.646, "hole_barrier_eV": 0.892, "work_function_of_slab_underside_eV": 4.663, "vacuum_level_change_on_adding_sheet_eV": 0.904, "rigid_work_of_separation_J_per_m2": 5.179, "spacing_between_outer_planes_A": 1.942}, "largest_force_eV_per_A": 0.032, "structure_from_learned_potential": {"cell_A": [[0.0, 6.976, 0.0], [-8.056, 0.0, 0.0], [0.0, 0.0, 30.303]], "symbols": ["Se", "In", "Se", "In", "Se", "Se", "In", "Se", "In", "Se", "Se", "In", "Se", "In", "Se", "Se", "In", "Se", "In", "Se", "Mo", "Mo", "Mo", "Mo", "Mo", "Mo", "Mo", "Mo", "Mo", "Mo", "Mo", "Mo", "Mo", "Mo", "Mo", "Mo", "Mo", "Mo", "Mo", "Mo", "Mo", "Mo", "Mo", "Mo", "Mo", "Mo", "Mo", "Mo", "Mo", "Mo", "Mo", "Mo"], "positions_A": [[-11.629, 8.006, 15.456], [-10.528, 9.667, 17.951], [-12.399, 8.618, 19.699], [-10.455, 7.122, 21.841], [-12.334, 5.881, 23.303], [-13.7, 10.793, 15.525], [-14.426, 13.802, 16.011], [-14.482, 12.279, 20.135], [-12.41, 10.755, 21.544], [-14.479, 9.521, 22.825], [-9.272, 5.66, 15.592], [-6.512, 7.549, 18.704], [-8.664, 8.633, 19.683], [-6.412, 6.941, 22.325], [-8.561, 5.884, 23.289], [-8.534, 9.116, 15.438], [-11.74, 12.399, 17.522], [-10.434, 12.104, 20.038], [-8.475, 10.729, 21.567], [-10.464, 9.494, 22.919], [-0.037, 0.041, 13.685], [-0.998, 4.251, 13.554], [-2.066, 1.802, 13.523], [-2.969, 6.087, 13.671], [-4.017, 3.53, 13.591], [-5.085, 0.834, 13.494], [-6.038, 5.329, 13.518], [-6.937, 2.621, 13.587], [-6.545, 0.436, 11.373], [-7.552, 4.796, 11.373], [-0.503, 2.18, 11.373], [-1.51, 6.54, 11.373], [-2.517, 3.924, 11.373], [-3.524, 1.308, 11.373], [-4.531, 5.668, 11.373], [-5.538, 3.052, 11.373], [-5.035, 0.872, 9.123], [-6.042, 5.232, 9.123], [-7.049, 2.616, 9.123], [0.0, 0.0, 9.123], [-1.007, 4.36, 9.123], [-2.014, 1.744, 9.123], [-3.021, 6.104, 9.123], [-4.028, 3.488, 9.123], [-3.524, 1.308, 7.0], [-4.531, 5.668, 7.0], [-5.538, 3.052, 7.0], [-6.545, 0.436, 7.0], [-7.552, 4.796, 7.0], [-0.503, 2.18, 7.0], [-1.51, 6.54, 7.0], [-2.517, 3.924, 7.0]]}, "structure_after_dft": {"cell_A": [[0.0, 6.976, 0.0], [-8.056, 0.0, 0.0], [0.0, 0.0, 30.303]], "symbols": ["Se", "In", "Se", "In", "Se", "Se", "In", "Se", "In", "Se", "Se", "In", "Se", "In", "Se", "Se", "In", "Se", "In", "Se", "Mo", "Mo", "Mo", "Mo", "Mo", "Mo", "Mo", "Mo", "Mo", "Mo", "Mo", "Mo", "Mo", "Mo", "Mo", "Mo", "Mo", "Mo", "Mo", "Mo", "Mo", "Mo", "Mo", "Mo", "Mo", "Mo", "Mo", "Mo", "Mo", "Mo", "Mo", "Mo"], "positions_A": [[-11.671, 8.359, 15.448], [-10.449, 10.042, 17.877], [-12.307, 8.654, 19.526], [-10.295, 6.952, 22.104], [-12.285, 5.721, 23.339], [-13.758, 10.875, 15.55], [-14.371, 13.857, 15.962], [-14.346, 12.335, 19.95], [-12.238, 10.632, 21.534], [-14.313, 9.395, 22.759], [-9.388, 5.688, 15.571], [-6.55, 7.777, 18.595], [-8.693, 8.692, 19.646], [-6.23, 6.857, 22.139], [-8.281, 5.728, 23.296], [-8.535, 9.075, 15.462], [-11.957, 12.826, 18.013], [-10.281, 12.122, 20.136], [-8.325, 10.592, 21.561], [-10.323, 9.389, 22.961], [-0.039, 0.02, 13.669], [-1.01, 4.268, 13.555], [-2.032, 1.809, 13.509], [-2.966, 6.095, 13.614], [-4.056, 3.486, 13.588], [-5.031, 0.834, 13.464], [-6.062, 5.319, 13.513], [-6.955, 2.636, 13.612], [-6.545, 0.436, 11.357], [-7.552, 4.796, 11.357], [-0.503, 2.18, 11.357], [-1.51, 6.54, 11.357], [-2.517, 3.924, 11.357], [-3.524, 1.308, 11.357], [-4.531, 5.668, 11.357], [-5.538, 3.052, 11.357], [-5.035, 0.872, 9.133], [-6.042, 5.232, 9.133], [-7.049, 2.616, 9.133], [0.0, 0.0, 9.133], [-1.007, 4.36, 9.133], [-2.014, 1.744, 9.133], [-3.021, 6.104, 9.133], [-4.028, 3.488, 9.133], [-3.524, 1.308, 7.013], [-4.531, 5.668, 7.013], [-5.538, 3.052, 7.013], [-6.545, 0.436, 7.013], [-7.552, 4.796, 7.013], [-0.503, 2.18, 7.013], [-1.51, 6.54, 7.013], [-2.517, 3.924, 7.013]]}}, {"contact_thickness": "5 planes", "contact_strains": [0.0303, -0.0243], "area_A2": 56.2, "weight": 0.5, "values": {"electron_barrier_eV": 0.677, "hole_barrier_eV": 0.86, "work_function_of_slab_underside_eV": 4.692, "vacuum_level_change_on_adding_sheet_eV": 0.957, "rigid_work_of_separation_J_per_m2": 5.103, "spacing_between_outer_planes_A": 1.947}, "largest_force_eV_per_A": 0.03, "structure_from_learned_potential": {"cell_A": [[0.0, 6.976, 0.0], [-8.056, 0.0, 0.0], [0.0, 0.0, 32.56]], "symbols": ["Se", "In", "Se", "In", "Se", "Se", "In", "Se", "In", "Se", "Se", "In", "Se", "In", "Se", "Se", "In", "Se", "In", "Se", "Mo", "Mo", "Mo", "Mo", "Mo", "Mo", "Mo", "Mo", "Mo", "Mo", "Mo", "Mo", "Mo", "Mo", "Mo", "Mo", "Mo", "Mo", "Mo", "Mo", "Mo", "Mo", "Mo", "Mo", "Mo", "Mo", "Mo", "Mo", "Mo", "Mo", "Mo", "Mo", "Mo", "Mo", "Mo", "Mo", "Mo", "Mo", "Mo", "Mo"], "positions_A": [[-4.653, 6.383, 17.722], [-5.263, 9.401, 18.279], [-5.78, 8.33, 22.388], [-3.737, 6.86, 23.757], [-5.806, 5.599, 24.98], [-8.247, 8.261, 17.814], [-5.747, 10.512, 20.814], [-7.88, 11.626, 21.825], [-5.818, 9.996, 24.538], [-7.969, 8.943, 25.491], [0.511, 4.762, 17.655], [-2.7, 8.075, 19.57], [-1.773, 8.199, 22.231], [0.224, 6.85, 23.702], [-1.748, 5.6, 25.061], [-2.554, 10.609, 17.715], [-1.726, 12.389, 20.127], [-3.639, 11.622, 21.917], [-1.842, 10.171, 24.08], [-3.689, 8.948, 25.56], [0.005, -0.121, 15.772], [-1.076, 4.416, 15.753], [-1.959, 1.72, 15.907], [-3.012, 6.151, 15.803], [-4.069, 3.453, 15.738], [-5.034, 0.975, 15.753], [-5.94, 5.227, 15.803], [-7.067, 2.672, 15.94], [-6.545, 0.436, 13.597], [-7.552, 4.796, 13.597], [-0.503, 2.18, 13.597], [-1.51, 6.54, 13.597], [-2.517, 3.924, 13.597], [-3.524, 1.308, 13.597], [-4.531, 5.668, 13.597], [-5.538, 3.052, 13.597], [-5.035, 0.872, 11.366], [-6.042, 5.232, 11.366], [-7.049, 2.616, 11.366], [0.0, 0.0, 11.366], [-1.007, 4.36, 11.366], [-2.014, 1.744, 11.366], [-3.021, 6.104, 11.366], [-4.028, 3.488, 11.366], [-3.524, 1.308, 9.121], [-4.531, 5.668, 9.121], [-5.538, 3.052, 9.121], [-6.545, 0.436, 9.121], [-7.552, 4.796, 9.121], [-0.503, 2.18, 9.121], [-1.51, 6.54, 9.121], [-2.517, 3.924, 9.121], [-2.014, 1.744, 7.0], [-3.021, 6.104, 7.0], [-4.028, 3.488, 7.0], [-5.035, 0.872, 7.0], [-6.042, 5.232, 7.0], [-7.049, 2.616, 7.0], [0.0, 0.0, 7.0], [-1.007, 4.36, 7.0]]}, "structure_after_dft": {"cell_A": [[0.0, 6.976, 0.0], [-8.056, 0.0, 0.0], [0.0, 0.0, 32.56]], "symbols": ["Se", "In", "Se", "In", "Se", "Se", "In", "Se", "In", "Se", "Se", "In", "Se", "In", "Se", "Se", "In", "Se", "In", "Se", "Mo", "Mo", "Mo", "Mo", "Mo", "Mo", "Mo", "Mo", "Mo", "Mo", "Mo", "Mo", "Mo", "Mo", "Mo", "Mo", "Mo", "Mo", "Mo", "Mo", "Mo", "Mo", "Mo", "Mo", "Mo", "Mo", "Mo", "Mo", "Mo", "Mo", "Mo", "Mo", "Mo", "Mo", "Mo", "Mo", "Mo", "Mo", "Mo", "Mo"], "positions_A": [[-4.684, 6.512, 17.758], [-5.28, 9.49, 18.17], [-5.185, 7.925, 22.168], [-3.066, 6.275, 23.739], [-5.136, 5.042, 24.971], [-8.371, 8.293, 17.791], [-5.436, 10.328, 20.817], [-7.572, 11.271, 21.88], [-5.104, 9.476, 24.346], [-7.177, 8.37, 25.483], [0.539, 4.689, 17.69], [-2.78, 8.358, 20.15], [-1.11, 7.734, 22.303], [0.862, 6.249, 23.762], [-1.142, 5.043, 25.156], [-2.601, 10.938, 17.664], [-1.314, 12.555, 20.133], [-3.15, 11.206, 21.779], [-1.104, 9.6, 24.236], [-3.081, 8.36, 25.515], [0.003, -0.078, 15.76], [-1.006, 4.425, 15.726], [-1.961, 1.746, 15.832], [-3.041, 6.096, 15.81], [-4.016, 3.462, 15.671], [-5.055, 0.956, 15.718], [-5.97, 5.263, 15.822], [-7.073, 2.619, 15.892], [-6.545, 0.436, 13.573], [-7.552, 4.796, 13.573], [-0.503, 2.18, 13.573], [-1.51, 6.54, 13.573], [-2.517, 3.924, 13.573], [-3.524, 1.308, 13.573], [-4.531, 5.668, 13.573], [-5.538, 3.052, 13.573], [-5.035, 0.872, 11.358], [-6.042, 5.232, 11.358], [-7.049, 2.616, 11.358], [0.0, 0.0, 11.358], [-1.007, 4.36, 11.358], [-2.014, 1.744, 11.358], [-3.021, 6.104, 11.358], [-4.028, 3.488, 11.358], [-3.524, 1.308, 9.126], [-4.531, 5.668, 9.126], [-5.538, 3.052, 9.126], [-6.545, 0.436, 9.126], [-7.552, 4.796, 9.126], [-0.503, 2.18, 9.126], [-1.51, 6.54, 9.126], [-2.517, 3.924, 9.126], [-2.014, 1.744, 7.011], [-3.021, 6.104, 7.011], [-4.028, 3.488, 7.011], [-5.035, 0.872, 7.011], [-6.042, 5.232, 7.011], [-7.049, 2.616, 7.011], [0.0, 0.0, 7.011], [-1.007, 4.36, 7.011]]}}], "notes_on_the_results": {"notes": ["the sheet is polar, so its ionisation energy and affinity are those of the side that faces the contact; on the free sheet's far side the vacuum level differs from that side's by +1.36 eV, in r²SCAN", "a bond in the sheet has changed by over 10%, so the barriers only say where the free sheet's edges would lie"]}, "run_times": ["starting structure from the learned potential PET-MAD, 2 runs (52 to 60 atoms): 48 to 53 s each on 16 vCPUs (Intel Xeon).", "r²SCAN+rVV10 relaxation in our DFT code, 2 runs (52 to 60 atoms): 298 to 1,658 s each on 16 vCPUs (AMD EPYC, Intel Xeon).", "r²SCAN+rVV10 single point in our DFT code, 2 runs (52 to 60 atoms): 158 to 216 s each on 16 vCPUs (AMD EPYC, Intel Xeon).", "r²SCAN+rVV10 single points on the whole and its two parts in our DFT code, 2 runs (52 to 60 atoms): 141 to 165 s each on 16 vCPUs (AMD EPYC, Intel Xeon)."]}